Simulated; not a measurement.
{"formula": "Y7ScO12", "space_group": "C2/c", "property": "Seebeck coefficient against doping and temperature", "of": {"carriers": "holes"}, "method": {"name": "Boltzmann equation at a constant relaxation time, on HSE06's bands with spin–orbit coupling, as our own script fitted them to its levels and r²SCAN's", "program": "The DFT code and BoltzTraP2 26.3.1"}, "notes": ["BoltzTraP2 interpolated the bands from 185 k-points that symmetry leaves distinct, and misses further points near the edges by about 2 meV.", "Each mass is that of one parabolic band with as many holes and the same conductivity or Seebeck coefficient.", "The values without an axis are for grains of all orientations side by side. In so low a symmetry the axes are the conductivity's principal ones, which are found anew at each doping and temperature.", "While one sign of carrier conducts, the coefficient depends on how the relaxation time changes with energy, and not on its length. The second set of values has scattering in proportion to the density of states, which in doped crystals missed measurements by more, nearly always falling short, and sometimes had the wrong sign.", "Doping only moves the Fermi level in the static crystal's bands, which is crude at 10²¹ per cm³. Phonon drag and polarons are left out, and whether the crystal can be so doped or so heated isn't calculated.", "The remaining notes are on the crystal's structure and ground state.", "The gap in r²SCAN is typically 20 to 30% too narrow, by our tests."], "caution": "Some of these results are doubtful; see the notes after them.", "values": {"net_doping_per_cm3": [1e+18, 1e+19, 1e+20, 1e+21], "seebeck_coefficient_microvolt_per_K": {"300 K": [761, 563, 364, 167], "600 K": [806, 608, 409, 209], "900 K": [837, 638, 440, 241]}, "seebeck_coefficient_with_scattering_by_density_of_states_microvolt_per_K": {"300 K": [736, 538, 341, 158], "600 K": [800, 601, 403, 205], "900 K": [827, 629, 430, 231]}, "seebeck_coefficient_by_axis_microvolt_per_K": {"best conducting": {"300 K": [748, 549, 352, 172], "600 K": [810, 612, 413, 213], "900 K": [838, 639, 441, 241]}, "second": {"300 K": [770, 572, 373, 158], "600 K": [799, 601, 402, 203], "900 K": [832, 634, 436, 237]}, "third": {"300 K": [767, 569, 370, 170], "600 K": [808, 610, 412, 211], "900 K": [840, 641, 443, 244]}}, "conductivity_over_relaxation_time_1e18_per_ohm_m_s": {"300 K": [0.0054, 0.054, 0.54, 4.9], "600 K": [0.0039, 0.039, 0.38, 3.6], "900 K": [0.003, 0.03, 0.29, 2.8]}, "conductivity_over_relaxation_time_by_axis_1e18_per_ohm_m_s": {"best conducting": {"300 K": [0.0059, 0.059, 0.58, 5.3], "600 K": [0.0042, 0.042, 0.42, 4.0], "900 K": [0.0033, 0.033, 0.33, 3.1]}, "second": {"300 K": [0.0056, 0.056, 0.56, 5.0], "600 K": [0.0039, 0.039, 0.38, 3.5], "900 K": [0.0029, 0.029, 0.29, 2.7]}, "third": {"300 K": [0.0048, 0.048, 0.47, 4.5], "600 K": [0.0035, 0.035, 0.35, 3.3], "900 K": [0.0027, 0.027, 0.27, 2.6]}}, "fermi_level_below_the_valence_band_top_eV": {"300 K": [-0.18, -0.12, -0.06, 0.01], "600 K": [-0.4, -0.28, -0.16, -0.03], "900 K": [-0.64, -0.46, -0.28, -0.09]}, "conductivity_mass_in_electron_masses": {"300 K": [5.2, 5.2, 5.2, 5.7], "600 K": [7.3, 7.3, 7.3, 7.8], "900 K": [9.5, 9.5, 9.6, 10]}, "seebeck_mass_in_electron_masses": {"300 K": [7.9, 7.9, 7.9, 7.1], "600 K": [5.6, 5.6, 5.6, 5.2], "900 K": [4.8, 4.8, 4.7, 4.5]}, "highest_power_factor_over_relaxation_time_1e10_W_per_m_K2_s": {"300 K": 14, "600 K": 16, "900 K": 16}, "doping_at_that_power_factor_per_cm3": {"300 K": 8e+20, "600 K": 1e+21, "900 K": 1e+21}, "seebeck_coefficient_at_that_power_factor_microvolt_per_K": {"300 K": 186, "600 K": 209, "900 K": 241}, "gap_of_these_bands_eV": 5.53}, "structure": {"cell": {"a": 14.833, "b": 10.518, "c": 10.51, "beta": 134.84}, "sites": [["Y", "4a", 0, 0, 0], ["Y", "4e", 0, 0.2203, 0.25], ["Y", "4e", 0, 0.7117, 0.25], ["Y", "8f", 0.216, 0.2514, 0.7176], ["Y", "8f", 0.2461, 0.4981, 0.5302], ["Sc", "4b", 0, 0.5, 0], ["O", "8f", 0.0903, 0.3738, 0.4571], ["O", "8f", 0.1003, 0.1314, 0.7436], ["O", "8f", 0.1262, 0.364, 0.0338], ["O", "8f", 0.1314, 0.1403, 0.2296], ["O", "8f", 0.1356, 0.41, 0.7628], ["O", "8f", 0.1408, 0.1008, 0.5104]], "relaxed_in": "r²SCAN", "starting_structure": "an ordered model of a disordered alloy, made by putting other elements into a structure from the Materials Project or the Crystallography Open Database and relaxing it with the learned potential PET-OMat"}, "ground_state": {"method": "r²SCAN", "program": "dft", "energy_above_hull_meV_per_atom": 14, "magnetic_order": "none"}, "notes_on_the_results": {"notes": ["The holes are so heavy that they may hop rather than move in bands, which the calculation assumes.", "The bands are r²SCAN's, corrected by a fit to HSE06's own levels at 36 k-points. Near the edges the fit misses a point that is left out of it by about 3 meV, on average.", "The bands have a gap of 5.53 eV, against a gap of 4.53 eV in r²SCAN with spin–orbit coupling.", "Within 0.3 eV of their top, the valence bands have maxima at Γ (one valley), at Γ (one valley, 0.02 eV lower), at Γ (one valley, 0.05 eV lower), at the zone-boundary point k = (1, 0, 0) (one valley, 0.15 eV lower) and further off at other points. Here k is in the reciprocal axes of the conventional cell. Valleys with a barrier of under 15 meV between them count as one.", "The highest power factor is sought among the dopings of 10¹⁷ to 10²¹ per cm³ that give the coefficient the carriers' own sign, and leave the Fermi level within 0.5 eV of the gap. At 600 and 900 K it is still rising at one of those limits."], "on_the_method": {"known_error": "In our only tests with gaps over 1 eV in r²SCAN, on three oxides and TiCoSb, whose gaps reach 2.2 eV, it fell short of all 14 measured coefficients, typically by a third."}}, "run_times": {"this_property": ["r²SCAN+SOC single point with band energies, 7 runs (40 atoms, 24 k-points): from 31 s (bands at 7 k-points) to 1.9 min (bands at 47 k-points) on 16 vCPUs (AMD EPYC), summing to 8.5 min.", "Gaussian-process model of a hybrid's correction to the bands, 3 runs: 1 to 2 s each on 4 vCPUs (AMD EPYC), summing to 4 s.", "HSE06+SOC single point with band energies, 5 runs (40 atoms, 2×2×2 k-mesh, bands at 6 k-points, light settings): 2.6 to 3.5 min each on 32 vCPUs (AMD EPYC), summing to 16 min.", "BoltzTraP2, band interpolation and Boltzmann transport (40 atoms, 39 bands, 185 irreducible k-points): 7 s on 4 vCPUs (AMD EPYC).", "BoltzTraP2, band interpolation and search for valleys (40 atoms, 39 bands, 185 irreducible k-points): 2 s on 4 vCPUs (AMD EPYC).", "Together these used 11 vCPU-hours."]}}